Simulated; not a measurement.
{"formula": "Al2W3O12", "space_group": "Pbcn", "property": "relaxed structure and formation energy", "method": {"name": "r²SCAN", "program": "dft", "known_error": "On oxides and halides in our tests, it missed measured formation enthalpies by 0.07 eV per atom and volumes by 1% on average. Its competing phases and elements may have used one too. Put on one zero, their energies agreed within 0.13 meV per atom in nine of ten, but about one magnetic run in fifty ended in another state."}, "notes": ["The values with spin–orbit coupling rest on a further run, with no atom moved. All the others leave it out.", "The hull is built from a list of measured and predicted phases of these elements, in the same method. Most of those were relaxed by a learned potential and then loosely by DFT, which in a few left the potential's cell as it was.", "In our tests the cohesive energies of 22 transition metals missed by 0.4 eV per atom on average, and a compound carries its elements' errors in proportion.", "A label such as W1 counts that element's sites, in the structure's order.", "The formation energy is relative to fcc Al, bcc W and O₂ molecules.", "Our list of phases has no other structure of this formula, so none was compared.", "In a wide-gap oxide of Ti, V, Nb, Ta, Mo or W, the gap in r²SCAN is typically 0 to 15% below the measured edge of absorption, by our tests."], "values": {"formation_energy_eV_per_atom": -2.594, "energy_above_hull_meV_per_atom": 12, "cohesive_energy_eV_per_atom": 6.43, "band_gap_eV": 5.03, "gap_is_direct": false, "least_direct_gap_eV": 5.08, "density_g_per_cm3": 5.06, "volume_Å3_per_atom": 15.41, "magnetic_order": "none", "formation_energy_with_spin_orbit_eV_per_atom": -2.585, "band_gap_with_spin_orbit_eV": 4.98, "least_direct_gap_with_spin_orbit_eV": 5.02, "dimensions_of_bonding": 3, "is_polar": false, "nearest_neighbours_Å": {"W–O": 1.77, "Al–O": 1.86}, "neighbours": {"Al": "6 O at 1.86 to 1.91 Å [AlO₆ octahedron]", "W1 and W2": "4 O at 1.77 Å [WO₄ tetrahedron]", "O1, O2, O3, O4, O5 and O6": "1 W at 1.77 Å and 1 Al at 1.86 to 1.91 Å (W–O–Al 141 to 174°)"}, "shortest_distances_of_other_pairs_Å": {"Al–W": 3.45}, "lowest_mixture_of_other_formulas": [{"formula": "WO3", "space_group": "Pbcn", "share_of_atoms": 0.706, "formation_energy_eV_per_atom": -2.313, "structure_is_from": "the Materials Project"}, {"formula": "Al2O3", "space_group": "R-3c", "share_of_atoms": 0.294, "formation_energy_eV_per_atom": -3.308, "structure_is_from": "the Materials Project"}], "energy_above_that_mixture_meV_per_atom": 12}, "measured": ["Measured: density 5080 kg/m³."], "structure": {"cell": {"a": 12.607, "b": 9.075, "c": 9.158}, "sites": [["Al", "8d", 0.1195, 0.2502, 0.0346], ["W", "4c", 0, 0.5239, 0.25], ["W", "8d", 0.1448, 0.1029, 0.3805], ["O", "8d", 0.0208, 0.1815, 0.4263], ["O", "8d", 0.0642, 0.3652, 0.8818], ["O", "8d", 0.0961, 0.4099, 0.1651], ["O", "8d", 0.1394, 0.0902, 0.9076], ["O", "8d", 0.1703, 0.1369, 0.193], ["O", "8d", 0.2444, 0.1818, 0.4922]], "relaxed_in": "r²SCAN", "before_relaxation": {"source": "a calculated one from the Materials Project", "space_group": "P2_1", "cell": {"a": 9.214, "b": 9.313, "c": 12.905, "beta": 90.06}, "sites": [["Al", "2a", 0.0041, 0, 0.1363], ["Al", "2a", 0.0047, 0.4376, 0.3652], ["Al", "2a", 0.4938, 0.0061, 0.8715], ["Al", "2a", 0.4954, 0.4385, 0.6283], ["W", "2a", 0.1452, 0.0893, 0.3993], ["W", "2a", 0.1473, 0.35, 0.1016], ["W", "2a", 0.2234, 0.2201, 0.7483], ["W", "2a", 0.2719, 0.7203, 0.7494], ["W", "2a", 0.3591, 0.5879, 0.3898], ["W", "2a", 0.3599, 0.8561, 0.1092], ["O", "2a", 0.0563, 0.9835, 0.4985], ["O", "2a", 0.0641, 0.4035, 0.222], ["O", "2a", 0.0637, 0.451, 0.9974], ["O", "2a", 0.0694, 0.0395, 0.2758], ["O", "2a", 0.1036, 0.3449, 0.8104], ["O", "2a", 0.1161, 0.1584, 0.0868], ["O", "2a", 0.117, 0.0854, 0.6827], ["O", "2a", 0.1172, 0.2815, 0.4141], ["O", "2a", 0.1532, 0.8051, 0.6556], ["O", "2a", 0.1594, 0.6241, 0.8407], ["O", "2a", 0.165, 0.5636, 0.3777], ["O", "2a", 0.1654, 0.8762, 0.1189], ["O", "2a", 0.3342, 0.3139, 0.6539], ["O", "2a", 0.3347, 0.1358, 0.8469], ["O", "2a", 0.339, 0.0566, 0.3976], ["O", "2a", 0.3407, 0.3855, 0.1063], ["O", "2a", 0.3788, 0.8509, 0.8206], ["O", "2a", 0.3875, 0.5975, 0.679], ["O", "2a", 0.3944, 0.7759, 0.4153], ["O", "2a", 0.3961, 0.6687, 0.0833], ["O", "2a", 0.4314, 0.4758, 0.4922], ["O", "2a", 0.4307, 0.9698, 0.0074], ["O", "2a", 0.4409, 0.9053, 0.232], ["O", "2a", 0.444, 0.5403, 0.2686]]}}, "notes_on_the_results": {"notes": ["DFT reaches this structure both by itself and after a learned potential has taken the relaxation's first steps. No distortion of lower symmetry was looked for, except any that an order of spins or orbitals brings, so the crystal may be unstable against one.", "The crystal's relaxation began in space group P2_1 with 68 atoms in the primitive cell, and ended within 0.03 Å of the higher symmetry of space group Pbcn.", "Through its 6 O, Al shares corners with 6 W. Through its 4 O, each W shares corners with 4 Al.", "The relaxed crystal is itself among the listed phases, one from the Materials Project, and the Materials Project or the COD lists a sample in that entry's space group, which needn't be the relaxed crystal's.", "No moments survive from a start with parallel spins.", "The band gap is indirect, from Γ to a point near k = (0, 0.39, 0). At their nearest, the two edges' k-points lie 0.27 Å⁻¹ apart. The least direct gap lies at a point near k = (0, 0.2, 0). Here k is in the reciprocal axes of the conventional cell."]}, "run_times": {"relaxation_and_ground_state": ["The learned potential PET-MAD, first guess at the structure, which DFT may not use (68 atoms): 44 s on 4 vCPUs (AMD EPYC).", "r²SCAN single point, 3 runs (68 atoms, 8 k-points): from 13 s to 25 s (spin-polarised) on 16 vCPUs (AMD EPYC), summing to 57 s.", "r²SCAN relaxation, 3 runs (68 atoms): from 17 s (8 k-points, 5 steps) to 36 s (8 k-points, 9 steps) on 16 vCPUs (AMD EPYC), summing to 74 s.", "r²SCAN single point with band energies, 4 runs (68 atoms, 8 k-points): from 17 s (bands at 10 k-points) to 38 s (bands at 50 k-points) on 16 vCPUs (AMD EPYC), summing to 1.9 min.", "r²SCAN+SOC single point with band energies (68 atoms, 8 k-points, bands at 15 k-points): 2.2 min on 16 vCPUs (AMD EPYC).", "Together these used 1.7 vCPU-hours."]}}